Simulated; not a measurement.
{"material": "amorphous Al₀.₇Ga₀.₃O₁.₀₉N₀.₂₇ on Ge", "family": "amorphous insulators on silicon, germanium and other cubic channels", "design": {"channel": "Ge", "host": "Al", "guest": "Ga", "share": 0.3, "nitrogen": 0.2}, "what": "one periodic stack of amorphous Al₀.₇Ga₀.₃O₁.₀₉N₀.₂₇ and Ge(001), with two interfaces", "formula": "Al47Ga20Ge88N21O85", "method": "A stack is periodic, with two abrupt interfaces on Ge(001), and has no native oxide, interlayer, hydrogen or fixed charge. The insulator has just enough extra anions to take the electrons of the faces' cut bonds. The insulator was melted and quenched between the faces by the learned potential PET-MAD, with every mass set to 25 u, under restraints that keep the channel whole, its back bonds free of anions, the anions apart and the film unpolarised. Then r²SCAN relaxed it for up to about eight steps at one k-point, with the channel's inner planes held, and lined up the two sides by the potentials at their atoms. The insulator's edges are medians over 6 cells of the glass alone, which PET-MAD quenched and r²SCAN relaxed. They are from PBE0 with 1/ε∞ of exact exchange, in one snapshot of PET-MAD's zero-point and 300 K vibrations. The channel's edges are HSE06's at r²SCAN's lattice, with the valence edge raised as spin–orbit coupling raises r²SCAN's. The code is our DFT code, but for the channel's lattice and spin–orbit shift and the glass's ε∞, which are VASP's.", "check_against_measurements": {"summary": "This method failed its check, against internal photoemission from one group on 12 channels and photoemission from seven groups on silicon. Between channels, a change in the insulator's conduction edge over the channel's valence edge was 0.68 eV off (root mean square), where 0.5 was allowed and predicting no change gives 0.70. A change of insulator was 0.69 eV off for electrons, against 0.64, and 0.87 for holes, against 0.92. Without silica, both were about twice as far off as predicting no change. Against internal photoemission, the conduction edges of insulators other than silica lay 0.5 eV too low on silicon, on average, and 0.5 eV too high on germanium. Barriers for holes were 0.7 eV too high on average, and Al₂O₃'s and HfO₂'s on silicon 0.9 to 2.3 eV too high. Nine of the alloy channels weren't compared, SiGe among them. The channel's gap, which the barrier for electrons subtracts, is unchecked, as are the density, the permittivity and the bonds.", "properties": {}}, "caveats": ["The potential feels no long-range field, and it sets where the ions near the interface end up, and so the interface's dipole. Melting eight pairs again in r²SCAN moved their mean barriers by up to 0.7 eV, and the standard errors leave that out.", "A stack has a gap if r²SCAN gives it over 0.3 eV at its one k-point. The others are averaged in, and the mean is unsound if they are the majority.", "By our own rule, a cell is partly crystallised if its cations' strongest Bragg peak is over half a perfect crystal's. Glassy ones have 0.15 to 0.4 of it, and some lie between.", "The hybrid's gaps of these glasses can miss those of real films by about 2 eV either way. Silica's is 9.9 eV against a measured 8.9 (Afanas'ev and Stesmans, 2000)."], "against_photoemission": "This very pair wasn't compared. In the check's Al₂O₃ on Ge, the insulator's conduction edge over the channel's valence edge is 0.58 eV above one group's measured value, and the barrier for holes is 0.48 eV above what follows from that group's gap of the insulator. Nitrogen moves the valence edge, and this design may miss by another amount.", "this_stack": {"electron_barrier_ev": 2.094, "hole_barrier_ev": 2.218, "r2scan_gap_at_one_k_point_ev": 0.496}, "mean_of_all_stacks": {"electron_barrier_ev": 1.652, "hole_barrier_ev": 2.66, "percent_with_a_gap": 70.0}, "partly_crystallised": false, "strongest_bragg_peak_of_the_cations": 0.157, "mean_atom_of_the_channel_faces": {"bonds_to_insulator_anions": 1.938, "bonds_to_insulator_cations": 0.188, "bonds_along_the_face": 0.0, "share_with_under_four_bonds": 0.0}, "largest_force_left_ev_angstrom": 0.117, "quench_ps": 13.8, "structure_from_learned_potential": {"lattice_angstrom": [[11.361, 0.0, 0.0], [0.0, 11.361, 0.0], [0.0, 0.0, 32.409]], "sites_fractional": [["Ge", 0.9923, 0.9714, 0.4467], ["Ge", 0.271, 0.2362, 0.443], ["Ge", 0.9375, 0.4572, 0.4389], ["Ge", 0.2584, 0.7328, 0.4422], ["Ge", 0.5306, 0.0278, 0.4447], ["Ge", 0.7425, 0.2459, 0.4273], ["Ge", 0.4789, 0.4647, 0.4418], ["Ge", 0.7793, 0.7878, 0.4293], ["Ge", 0.1171, 0.3608, 0.4027], ["Ge", 0.3851, 0.1141, 0.3945], ["Ge", 0.1312, 0.8691, 0.399], ["Ge", 0.3686, 0.6055, 0.396], ["Ge", 0.6125, 0.3721, 0.389], ["Ge", 0.8877, 0.1145, 0.3961], ["Ge", 0.6168, 0.8849, 0.3943], ["Ge", 0.875, 0.6224, 0.3908], ["Ge", 0.0008, 0.2471, 0.3521], ["Ge", 0.2493, 0.9959, 0.3527], ["Ge", 0.006, 0.7504, 0.3514], ["Ge", 0.2385, 0.4889, 0.353], ["Ge", 0.4932, 0.2441, 0.3481], ["Ge", 0.7516, 0.0007, 0.3511], ["Ge", 0.4958, 0.7443, 0.3534], ["Ge", 0.7448, 0.5002, 0.3493], ["Ge", 0.125, 0.125, 0.3067], ["Ge", 0.375, 0.375, 0.3067], ["Ge", 0.125, 0.625, 0.3067], ["Ge", 0.375, 0.875, 0.3067], ["Ge", 0.625, 0.125, 0.3067], ["Ge", 0.875, 0.375, 0.3067], ["Ge", 0.625, 0.625, 0.3067], ["Ge", 0.875, 0.875, 0.3067], ["Ge", 0.0, 0.0, 0.2629], ["Ge", 0.25, 0.25, 0.2629], ["Ge", 0.0, 0.5, 0.2629], ["Ge", 0.25, 0.75, 0.2629], ["Ge", 0.5, 0.0, 0.2629], ["Ge", 0.75, 0.25, 0.2629], ["Ge", 0.5, 0.5, 0.2629], ["Ge", 0.75, 0.75, 0.2629], ["Ge", 0.125, 0.375, 0.2191], ["Ge", 0.375, 0.125, 0.2191], ["Ge", 0.125, 0.875, 0.2191], ["Ge", 0.375, 0.625, 0.2191], ["Ge", 0.625, 0.375, 0.2191], ["Ge", 0.875, 0.125, 0.2191], ["Ge", 0.625, 0.875, 0.2191], ["Ge", 0.875, 0.625, 0.2191], ["Ge", 0.0, 0.25, 0.1753], ["Ge", 0.25, 0.0, 0.1753], ["Ge", 0.0, 0.75, 0.1753], ["Ge", 0.25, 0.5, 0.1753], ["Ge", 0.5, 0.25, 0.1753], ["Ge", 0.75, 0.0, 0.1753], ["Ge", 0.5, 0.75, 0.1753], ["Ge", 0.75, 0.5, 0.1753], ["Ge", 0.125, 0.125, 0.1315], ["Ge", 0.375, 0.375, 0.1315], ["Ge", 0.125, 0.625, 0.1315], ["Ge", 0.375, 0.875, 0.1315], ["Ge", 0.625, 0.125, 0.1315], ["Ge", 0.875, 0.375, 0.1315], ["Ge", 0.625, 0.625, 0.1315], ["Ge", 0.875, 0.875, 0.1315], ["Ge", 0.998, 0.0033, 0.0871], ["Ge", 0.2463, 0.2568, 0.0864], ["Ge", 0.9969, 0.5054, 0.0889], ["Ge", 0.257, 0.7494, 0.0857], ["Ge", 0.4978, 0.0078, 0.0899], ["Ge", 0.7479, 0.2598, 0.0861], ["Ge", 0.4987, 0.5068, 0.0835], ["Ge", 0.7495, 0.7555, 0.0858], ["Ge", 0.1247, 0.3922, 0.0441], ["Ge", 0.3921, 0.1456, 0.0462], ["Ge", 0.1326, 0.8834, 0.046], ["Ge", 0.3868, 0.6409, 0.0352], ["Ge", 0.6361, 0.3957, 0.0388], ["Ge", 0.8865, 0.144, 0.0441], ["Ge", 0.6308, 0.9016, 0.0461], ["Ge", 0.8862, 0.6366, 0.0435], ["Ge", 0.9814, 0.2916, 0.9978], ["Ge", 0.273, 0.0088, 0.0089], ["Ge", 0.0358, 0.7412, 0.0014], ["Ge", 0.2341, 0.5233, 0.9975], ["Ge", 0.5205, 0.2572, 0.9952], ["Ge", 0.7377, 0.0479, 0.0028], ["Ge", 0.5337, 0.7831, 0.9944], ["Ge", 0.7894, 0.5078, 0.9939], ["O", 0.4483, 0.0578, 0.9055], ["N", 0.3033, 0.9251, 0.5367], ["Al", 0.1193, 0.903, 0.6415], ["N", 0.8077, 0.3744, 0.4565], ["Al", 0.3389, 0.826, 0.6674], ["O", 0.5801, 0.8548, 0.9434], ["O", 0.124, 0.5328, 0.8304], ["Al", 0.6724, 0.6786, 0.7297], ["Al", 0.9949, 0.4581, 0.8291], ["Al", 0.5735, 0.6481, 0.6555], ["O", 0.8295, 0.3919, 0.603], ["O", 0.247, 0.974, 0.7406], ["O", 0.96, 0.733, 0.5235], ["Ga", 0.9404, 0.2637, 0.6376], ["O", 0.5725, 0.8067, 0.5268], ["O", 0.9543, 0.9509, 0.6458], ["Al", 0.7529, 0.269, 0.5827], ["Ga", 0.8992, 0.0308, 0.6957], ["O", 0.9278, 0.4155, 0.8782], ["Al", 0.552, 0.481, 0.887], ["O", 0.635, 0.5981, 0.9068], ["Ga", 0.5158, 0.8466, 0.8062], ["Ga", 0.4312, 0.8925, 0.5004], ["O", 0.425, 0.7034, 0.6506], ["N", 0.3616, 0.5994, 0.8012], ["O", 0.1414, 0.0906, 0.5699], ["Al", 0.0804, 0.0406, 0.8649], ["Al", 0.1237, 0.7948, 0.8296], ["O", 0.1833, 0.1585, 0.7703], ["Al", 0.7879, 0.9401, 0.7801], ["Ga", 0.2239, 0.5373, 0.7855], ["O", 0.506, 0.7329, 0.8456], ["O", 0.9922, 0.6092, 0.6609], ["Ga", 0.4121, 0.3635, 0.6073], ["Al", 0.8317, 0.039, 0.912], ["Ga", 0.139, 0.6297, 0.6897], ["O", 0.0332, 0.0043, 0.7269], ["Al", 0.5268, 0.2073, 0.7358], ["O", 0.622, 0.2948, 0.7068], ["O", 0.3205, 0.2951, 0.649], ["Ga", 0.606, 0.6516, 0.51], ["O", 0.8394, 0.7995, 0.7951], ["O", 0.2461, 0.3782, 0.7714], ["N", 0.0933, 0.3029, 0.6158], ["Al", 0.2332, 0.8037, 0.5746], ["O", 0.0991, 0.5364, 0.5609], ["O", 0.8067, 0.9797, 0.9605], ["O", 0.4025, 0.5332, 0.896], ["Al", 0.2577, 0.0332, 0.7964], ["O", 0.8242, 0.5866, 0.9463], ["O", 0.48, 0.3384, 0.8702], ["N", 0.5564, 0.5068, 0.4876], ["N", 0.859, 0.1895, 0.6814], ["Al", 0.9542, 0.8248, 0.9083], ["N", 0.8733, 0.1537, 0.5913], ["O", 0.9997, 0.7603, 0.8614], ["O", 0.0638, 0.0144, 0.4926], ["Al", 0.9662, 0.2828, 0.9026], ["Al", 0.1964, 0.0462, 0.5194], ["O", 0.6879, 0.3873, 0.9046], ["Al", 0.7514, 0.4967, 0.8082], ["O", 0.6402, 0.7784, 0.6863], ["Ga", 0.0941, 0.3704, 0.7487], ["Al", 0.144, 0.3827, 0.5646], ["O", 0.6583, 0.6891, 0.9864], ["O", 0.6929, 0.0186, 0.8889], ["O", 0.4061, 0.9531, 0.7881], ["O", 0.7936, 0.5851, 0.8527], ["Ga", 0.7066, 0.4329, 0.5006], ["O", 0.3743, 0.1216, 0.5991], ["O", 0.7197, 0.6094, 0.6346], ["O", 0.7142, 0.2933, 0.5306], ["N", 0.6352, 0.1533, 0.4562], ["O", 0.3778, 0.161, 0.7327], ["Ga", 0.1839, 0.3825, 0.6581], ["O", 0.0057, 0.816, 0.9565], ["Ga", 0.8621, 0.2315, 0.7973], ["Al", 0.693, 0.7165, 0.9335], ["Ga", 0.0081, 0.1818, 0.5594], ["N", 0.2782, 0.8909, 0.621], ["N", 0.0802, 0.7884, 0.5963], ["Al", 0.0634, 0.6179, 0.6099], ["Al", 0.3226, 0.2463, 0.7783], ["N", 0.3064, 0.3568, 0.5621], ["O", 0.3, 0.2555, 0.9018], ["Al", 0.3576, 0.3931, 0.9201], ["O", 0.9085, 0.6353, 0.592], ["Al", 0.6799, 0.065, 0.8365], ["O", 0.4733, 0.5087, 0.6184], ["Al", 0.3474, 0.6019, 0.6172], ["Al", 0.0747, 0.6201, 0.5154], ["O", 0.1665, 0.0688, 0.6626], ["O", 0.9929, 0.3264, 0.7941], ["O", 0.247, 0.4371, 0.9541], ["Al", 0.6367, 0.9365, 0.6938], ["Al", 0.8338, 0.0053, 0.6152], ["Al", 0.3197, 0.0039, 0.9299], ["O", 0.6487, 0.9386, 0.8078], ["Ga", 0.7309, 0.2739, 0.9424], ["Ga", 0.5201, 0.6039, 0.797], ["O", 0.1382, 0.9592, 0.8231], ["O", 0.5723, 0.0588, 0.7263], ["O", 0.4889, 0.2976, 0.779], ["O", 0.4965, 0.1994, 0.5345], ["Al", 0.1567, 0.1145, 0.7172], ["O", 0.0793, 0.7738, 0.7753], ["O", 0.7803, 0.9493, 0.7256], ["O", 0.5717, 0.1689, 0.8409], ["Al", 0.3718, 0.971, 0.588], ["Al", 0.4222, 0.189, 0.869], ["O", 0.3338, 0.1528, 0.8248], ["Al", 0.3652, 0.2748, 0.5192], ["N", 0.175, 0.7959, 0.6884], ["N", 0.6177, 0.2355, 0.614], ["O", 0.8421, 0.1926, 0.9099], ["Al", 0.584, 0.0075, 0.9275], ["O", 0.9608, 0.5462, 0.4852], ["Al", 0.1263, 0.8745, 0.7351], ["Al", 0.7867, 0.5097, 0.9004], ["Al", 0.6519, 0.9135, 0.5578], ["Al", 0.6349, 0.1714, 0.5111], ["Ga", 0.6984, 0.1974, 0.6641], ["Al", 0.9307, 0.7823, 0.575], ["O", 0.5786, 0.7359, 0.7681], ["O", 0.3099, 0.6739, 0.5723], ["O", 0.3949, 0.7889, 0.4595], ["O", 0.8014, 0.7893, 0.9002], ["N", 0.7382, 0.5651, 0.5377], ["O", 0.0525, 0.3061, 0.5296], ["Ga", 0.3568, 0.6551, 0.8564], ["Al", 0.7878, 0.5397, 0.5913], ["O", 0.0542, 0.2574, 0.9482], ["O", 0.528, 0.9653, 0.5878], ["O", 0.1275, 0.6287, 0.9818], ["O", 0.7075, 0.0147, 0.6506], ["Al", 0.6738, 0.4421, 0.7145], ["N", 0.2694, 0.1672, 0.4922], ["O", 0.677, 0.5318, 0.7626], ["N", 0.8668, 0.8867, 0.4581], ["O", 0.6762, 0.0577, 0.5428], ["N", 0.2057, 0.5466, 0.643], ["O", 0.0667, 0.193, 0.8756], ["O", 0.1853, 0.6685, 0.484], ["O", 0.5956, 0.4868, 0.8318], ["O", 0.2459, 0.1105, 0.9664], ["O", 0.1202, 0.2812, 0.7027], ["Ga", 0.9645, 0.6455, 0.7579], ["N", 0.8226, 0.0821, 0.8087], ["Al", 0.5297, 0.1295, 0.5848], ["O", 0.8114, 0.449, 0.6929], ["O", 0.9585, 0.9755, 0.8909], ["O", 0.74, 0.3365, 0.8088], ["Al", 0.8469, 0.6423, 0.5049], ["O", 0.7342, 0.692, 0.4717], ["O", 0.1991, 0.0309, 0.8992], ["Al", 0.1764, 0.1835, 0.9218], ["O", 0.9013, 0.5335, 0.793], ["O", 0.5878, 0.5636, 0.6995], ["N", 0.6306, 0.1443, 0.9675], ["Al", 0.5771, 0.3209, 0.824], ["Ga", 0.8394, 0.737, 0.8454], ["O", 0.446, 0.911, 0.6927], ["N", 0.1017, 0.5472, 0.7402], ["O", 0.3533, 0.9155, 0.9728], ["Ga", 0.2225, 0.1693, 0.6199], ["Al", 0.4118, 0.0026, 0.7339], ["O", 0.3803, 0.349, 0.4648], ["O", 0.8009, 0.8805, 0.5797], ["O", 0.2448, 0.7663, 0.8599], ["N", 0.8491, 0.3606, 0.9744], ["O", 0.475, 0.3454, 0.954], ["Al", 0.8444, 0.588, 0.6743], ["O", 0.8349, 0.6754, 0.721]]}, "structure_after_r2scan": {"lattice_angstrom": [[11.361, 0.0, 0.0], [0.0, 11.361, 0.0], [0.0, 0.0, 32.409]], "sites_fractional": [["Ge", 0.991, 0.9675, 0.4465], ["Ge", 0.2678, 0.2299, 0.4441], ["Ge", 0.9322, 0.4488, 0.4405], ["Ge", 0.2563, 0.724, 0.4431], ["Ge", 0.5251, 0.0207, 0.4451], ["Ge", 0.7359, 0.2393, 0.4288], ["Ge", 0.4737, 0.4575, 0.4424], ["Ge", 0.7781, 0.7799, 0.43], ["Ge", 0.1141, 0.3564, 0.4036], ["Ge", 0.3817, 0.1123, 0.3945], ["Ge", 0.1319, 0.864, 0.3989], ["Ge", 0.3669, 0.5999, 0.3957], ["Ge", 0.6089, 0.3695, 0.3894], ["Ge", 0.8833, 0.113, 0.396], ["Ge", 0.6162, 0.8801, 0.3946], ["Ge", 0.8738, 0.6154, 0.3917], ["Ge", 0.9985, 0.2443, 0.3519], ["Ge", 0.2476, 0.9939, 0.3522], ["Ge", 0.003, 0.7467, 0.352], ["Ge", 0.2359, 0.4857, 0.3528], ["Ge", 0.4911, 0.2414, 0.3484], ["Ge", 0.7491, 0.9973, 0.3514], ["Ge", 0.4945, 0.7422, 0.3534], ["Ge", 0.7425, 0.4973, 0.3496], ["Ge", 0.125, 0.125, 0.3067], ["Ge", 0.375, 0.375, 0.3067], ["Ge", 0.125, 0.625, 0.3067], ["Ge", 0.375, 0.875, 0.3067], ["Ge", 0.625, 0.125, 0.3067], ["Ge", 0.875, 0.375, 0.3067], ["Ge", 0.625, 0.625, 0.3067], ["Ge", 0.875, 0.875, 0.3067], ["Ge", 0.0, 0.0, 0.2629], ["Ge", 0.25, 0.25, 0.2629], ["Ge", 0.0, 0.5, 0.2629], ["Ge", 0.25, 0.75, 0.2629], ["Ge", 0.5, 0.0, 0.2629], ["Ge", 0.75, 0.25, 0.2629], ["Ge", 0.5, 0.5, 0.2629], ["Ge", 0.75, 0.75, 0.2629], ["Ge", 0.125, 0.375, 0.2191], ["Ge", 0.375, 0.125, 0.2191], ["Ge", 0.125, 0.875, 0.2191], ["Ge", 0.375, 0.625, 0.2191], ["Ge", 0.625, 0.375, 0.2191], ["Ge", 0.875, 0.125, 0.2191], ["Ge", 0.625, 0.875, 0.2191], ["Ge", 0.875, 0.625, 0.2191], ["Ge", 0.0, 0.25, 0.1753], ["Ge", 0.25, 0.0, 0.1753], ["Ge", 0.0, 0.75, 0.1753], ["Ge", 0.25, 0.5, 0.1753], ["Ge", 0.5, 0.25, 0.1753], ["Ge", 0.75, 0.0, 0.1753], ["Ge", 0.5, 0.75, 0.1753], ["Ge", 0.75, 0.5, 0.1753], ["Ge", 0.125, 0.125, 0.1315], ["Ge", 0.375, 0.375, 0.1315], ["Ge", 0.125, 0.625, 0.1315], ["Ge", 0.375, 0.875, 0.1315], ["Ge", 0.625, 0.125, 0.1315], ["Ge", 0.875, 0.375, 0.1315], ["Ge", 0.625, 0.625, 0.1315], ["Ge", 0.875, 0.875, 0.1315], ["Ge", 0.9971, 0.0018, 0.088], ["Ge", 0.2453, 0.2551, 0.0872], ["Ge", 0.9971, 0.5038, 0.089], ["Ge", 0.256, 0.7482, 0.0861], ["Ge", 0.4973, 0.0072, 0.0905], ["Ge", 0.7477, 0.259, 0.0864], ["Ge", 0.4974, 0.5062, 0.0838], ["Ge", 0.749, 0.7537, 0.0865], ["Ge", 0.1206, 0.3847, 0.044], ["Ge", 0.385, 0.1385, 0.0465], ["Ge", 0.1248, 0.8767, 0.0466], ["Ge", 0.3819, 0.6364, 0.0348], ["Ge", 0.6297, 0.3886, 0.0391], ["Ge", 0.8817, 0.1372, 0.0443], ["Ge", 0.6271, 0.8964, 0.0471], ["Ge", 0.8803, 0.6304, 0.0435], ["Ge", 0.9764, 0.2823, 0.9986], ["Ge", 0.2648, 0.0002, 0.0105], ["Ge", 0.0308, 0.7328, 0.002], ["Ge", 0.2291, 0.5154, 0.998], ["Ge", 0.514, 0.247, 0.9967], ["Ge", 0.7323, 0.0391, 0.0037], ["Ge", 0.5304, 0.7762, 0.9963], ["Ge", 0.7843, 0.4957, 0.9956], ["O", 0.4378, 0.0478, 0.9075], ["N", 0.2977, 0.915, 0.5378], ["Al", 0.1109, 0.8887, 0.6424], ["N", 0.8023, 0.3663, 0.458], ["Al", 0.3302, 0.8119, 0.6686], ["O", 0.5686, 0.8478, 0.9462], ["O", 0.1152, 0.5135, 0.8309], ["Al", 0.6611, 0.6652, 0.7296], ["Al", 0.985, 0.4415, 0.8294], ["Al", 0.5621, 0.6287, 0.6552], ["O", 0.8226, 0.3817, 0.6032], ["O", 0.2375, 0.9586, 0.7417], ["O", 0.9549, 0.7247, 0.5242], ["Ga", 0.9336, 0.2479, 0.6401], ["O", 0.5669, 0.7981, 0.5274], ["O", 0.9456, 0.9378, 0.647], ["Al", 0.7465, 0.2585, 0.5841], ["Ga", 0.8881, 0.0154, 0.6974], ["O", 0.917, 0.401, 0.8788], ["Al", 0.5418, 0.4687, 0.8878], ["O", 0.625, 0.5837, 0.9085], ["Ga", 0.5054, 0.8305, 0.807], ["Ga", 0.4263, 0.8839, 0.5019], ["O", 0.4147, 0.6889, 0.6518], ["N", 0.3513, 0.5882, 0.8003], ["O", 0.1355, 0.0792, 0.5708], ["Al", 0.0713, 0.0264, 0.8659], ["Al", 0.1129, 0.781, 0.8298], ["O", 0.1729, 0.1439, 0.7709], ["Al", 0.7759, 0.9252, 0.7813], ["Ga", 0.2143, 0.5216, 0.7859], ["O", 0.4957, 0.7168, 0.8463], ["O", 0.9822, 0.5925, 0.6612], ["Ga", 0.4073, 0.351, 0.6094], ["Al", 0.8226, 0.0249, 0.9129], ["Ga", 0.1291, 0.6156, 0.6902], ["O", 0.0233, 0.9893, 0.7281], ["Al", 0.5173, 0.1922, 0.7376], ["O", 0.6114, 0.2795, 0.7081], ["O", 0.3134, 0.2837, 0.6508], ["Ga", 0.6012, 0.6442, 0.51], ["O", 0.8283, 0.7851, 0.7961], ["O", 0.236, 0.3634, 0.7711], ["N", 0.0858, 0.2879, 0.6166], ["Al", 0.2266, 0.7922, 0.5758], ["O", 0.0932, 0.5254, 0.5614], ["O", 0.801, 0.9688, 0.962], ["O", 0.3924, 0.5195, 0.8961], ["Al", 0.2481, 0.0187, 0.7969], ["O", 0.8143, 0.573, 0.9471], ["O", 0.4708, 0.3241, 0.8723], ["N", 0.5529, 0.4998, 0.4874], ["N", 0.8496, 0.1745, 0.6834], ["Al", 0.9463, 0.8103, 0.9087], ["N", 0.8665, 0.1427, 0.5931], ["O", 0.9896, 0.745, 0.8618], ["O", 0.0607, 0.0076, 0.4927], ["Al", 0.9568, 0.2687, 0.903], ["Al", 0.192, 0.0377, 0.5205], ["O", 0.6789, 0.3731, 0.9063], ["Al", 0.7404, 0.4818, 0.8091], ["O", 0.6297, 0.763, 0.6863], ["Ga", 0.0831, 0.3566, 0.7489], ["Al", 0.1396, 0.372, 0.5655], ["O", 0.652, 0.6796, 0.9879], ["O", 0.6827, 0.0065, 0.8906], ["O", 0.396, 0.9383, 0.7893], ["O", 0.7813, 0.5707, 0.8536], ["Ga", 0.7002, 0.4236, 0.5023], ["O", 0.3666, 0.1096, 0.6012], ["O", 0.7117, 0.5939, 0.6355], ["O", 0.7073, 0.2832, 0.5317], ["N", 0.6292, 0.1457, 0.457], ["O", 0.3688, 0.1454, 0.7343], ["Ga", 0.1757, 0.3696, 0.6587], ["O", 0.0011, 0.8063, 0.9567], ["Ga", 0.8505, 0.2157, 0.7976], ["Al", 0.69, 0.6975, 0.9352], ["Ga", 0.0032, 0.1738, 0.562], ["N", 0.2716, 0.8789, 0.6221], ["N", 0.0737, 0.7754, 0.5974], ["Al", 0.055, 0.6052, 0.6106], ["Al", 0.3112, 0.2317, 0.7791], ["N", 0.3023, 0.3466, 0.5637], ["O", 0.2892, 0.243, 0.9027], ["Al", 0.3485, 0.38, 0.9207], ["O", 0.9006, 0.6244, 0.5918], ["Al", 0.6684, 0.0504, 0.8379], ["O", 0.4675, 0.4986, 0.6196], ["Al", 0.3384, 0.5894, 0.6176], ["Al", 0.0693, 0.6112, 0.5162], ["O", 0.1575, 0.0555, 0.6638], ["O", 0.9812, 0.3111, 0.7942], ["O", 0.2392, 0.4284, 0.9547], ["Al", 0.6256, 0.9207, 0.6944], ["Al", 0.8259, 0.9936, 0.6165], ["Al", 0.3094, 0.9921, 0.9317], ["O", 0.6377, 0.923, 0.8097], ["Ga", 0.7239, 0.2615, 0.9442], ["Ga", 0.5103, 0.5869, 0.7964], ["O", 0.1286, 0.945, 0.8242], ["O", 0.5633, 0.0443, 0.7277], ["O", 0.4781, 0.2837, 0.7804], ["O", 0.4915, 0.1869, 0.5361], ["Al", 0.1447, 0.1001, 0.7181], ["O", 0.0695, 0.7589, 0.7759], ["O", 0.769, 0.9331, 0.7268], ["O", 0.56, 0.1542, 0.8421], ["Al", 0.3654, 0.9593, 0.5893], ["Al", 0.411, 0.1754, 0.8699], ["O", 0.322, 0.1389, 0.8259], ["Al", 0.3614, 0.2652, 0.5207], ["N", 0.1658, 0.7818, 0.689], ["N", 0.6108, 0.2248, 0.6153], ["O", 0.8343, 0.1785, 0.9121], ["Al", 0.5737, 0.9984, 0.9293], ["O", 0.9549, 0.5366, 0.4866], ["Al", 0.1168, 0.86, 0.7358], ["Al", 0.7772, 0.4944, 0.9011], ["Al", 0.6468, 0.9037, 0.5586], ["Al", 0.63, 0.16, 0.5125], ["Ga", 0.6892, 0.1823, 0.6657], ["Al", 0.9244, 0.7718, 0.576], ["O", 0.5682, 0.7219, 0.7684], ["O", 0.3031, 0.6626, 0.5728], ["O", 0.3921, 0.777, 0.462], ["O", 0.7933, 0.7744, 0.9018], ["N", 0.7304, 0.5566, 0.5383], ["O", 0.0484, 0.2952, 0.5307], ["Ga", 0.3467, 0.6409, 0.8561], ["Al", 0.7805, 0.5284, 0.5918], ["O", 0.0459, 0.247, 0.9488], ["O", 0.5224, 0.9575, 0.5878], ["O", 0.1232, 0.6213, 0.983], ["O", 0.6978, 0.0014, 0.6516], ["Al", 0.6632, 0.4266, 0.7157], ["N", 0.2683, 0.157, 0.4927], ["O", 0.6642, 0.5168, 0.7637], ["N", 0.8681, 0.8787, 0.4573], ["O", 0.6768, 0.0429, 0.5409], ["N", 0.1968, 0.5333, 0.6433], ["O", 0.0572, 0.1786, 0.8765], ["O", 0.1772, 0.6581, 0.4831], ["O", 0.5843, 0.4715, 0.8329], ["O", 0.2357, 0.0998, 0.9676], ["O", 0.1082, 0.2668, 0.703], ["Ga", 0.9542, 0.629, 0.7585], ["N", 0.8108, 0.067, 0.8097], ["Al", 0.5201, 0.1205, 0.5871], ["O", 0.8006, 0.433, 0.694], ["O", 0.9487, 0.9612, 0.8915], ["O", 0.7295, 0.3215, 0.8104], ["Al", 0.8418, 0.6329, 0.5064], ["O", 0.7318, 0.6875, 0.4731], ["O", 0.189, 0.0171, 0.9006], ["Al", 0.1662, 0.1705, 0.9226], ["O", 0.8905, 0.5187, 0.7942], ["O", 0.5778, 0.548, 0.7001], ["N", 0.6233, 0.1341, 0.9693], ["Al", 0.5665, 0.3062, 0.8254], ["Ga", 0.8288, 0.7222, 0.8463], ["O", 0.4377, 0.8966, 0.6939], ["N", 0.0906, 0.5323, 0.7407], ["O", 0.3426, 0.9046, 0.9747], ["Ga", 0.2148, 0.1556, 0.6216], ["Al", 0.403, 0.9874, 0.7352], ["O", 0.3772, 0.3411, 0.4655], ["O", 0.7939, 0.8687, 0.581], ["O", 0.2334, 0.7505, 0.86], ["N", 0.8412, 0.3487, 0.9767], ["O", 0.4638, 0.3344, 0.9562], ["Al", 0.8346, 0.5714, 0.6752], ["O", 0.8243, 0.6588, 0.7219]]}, "definitions": "The barrier for holes is the channel's valence edge less the insulator's, and that for electrons is the insulator's conduction edge less the channel's. By our own rule, the glass's valence edge passes over one filled level for every 20 anions, which in oxides usually puts it 0.2 to 0.7 eV under the highest, and with nitrogen can put it further. Its conduction edge passes over up to as many empty levels that are spread over fewer than ten atoms.", "run_times": ["r²SCAN and HSE06 on the channel's crystal in our DFT code (8 atoms): 44 s on 16 vCPUs (Intel Xeon).", "melt, quench and vibrations of the glass with PET-MAD, 6 runs (125 atoms): 2,751 to 3,594 s each on 4 vCPUs (AMD EPYC).", "r²SCAN relaxation of the glass in our DFT code, 6 runs (125 atoms): 115 to 671 s each on 16 vCPUs (AMD EPYC, Intel Xeon).", "levels of the glass in our DFT code, once with HSE06 and twice with dielectric-dependent PBE0, 6 runs (125 atoms): 242 to 431 s each on 16 vCPUs (AMD EPYC, Intel Xeon).", "melt and quench of the insulator on the channel with PET-MAD, 10 runs (261 atoms): 768 to 1,365 s each on 16 vCPUs (AMD EPYC, Intel Xeon).", "r²SCAN relaxation of the stack in our DFT code, 10 runs (261 atoms): 346 to 709 s each on 16 vCPUs (Intel Xeon)."]}